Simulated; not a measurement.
{"formula": "Y6Rh2N", "space_group": "P2_1/c", "property": "relaxed structure and formation energy", "method": {"name": "r²SCAN", "program": "dft", "known_error": "On alloys and other crystals with few anions or none in our tests, it missed measured formation enthalpies by 0.05 eV per atom and volumes by 1.5% on average. Its competing phases and elements may have used any of our builds. Put on one zero, their energies agreed within 0.13 meV per atom in nine of ten, but about one magnetic run in fifty ended in another state."}, "notes": ["A learned potential took the relaxation's first steps, and DFT finished it. No distortion of lower symmetry was looked for, except any that an order of spins or orbitals brings, so the crystal may be unstable against one.", "The hull is built from a list of measured and predicted phases of these elements, in the same method. Most of those were relaxed by a learned potential and then loosely by DFT, which in a few left the potential's cell as it was.", "In our tests the cohesive energies of 22 transition metals missed by 0.4 eV per atom on average, and a compound carries its elements' errors in proportion.", "The states at the Fermi level are averaged over about 0.1 eV.", "A label such as Y1 counts that element's sites, in the structure's order.", "The formation energy is relative to hcp Y (ferromagnetic in r²SCAN, unlike the real metal; the moments lower that metal by about 40 meV per Y atom), fcc Rh and N₂ molecules.", "Our list of phases has no other structure of this formula, so none was compared."], "values": {"formation_energy_eV_per_atom": -0.858, "energy_above_hull_meV_per_atom": 34, "cohesive_energy_eV_per_atom": 5.35, "band_gap_eV": 0.0, "states_at_fermi_level_per_eV_per_atom": 0.79, "unenhanced_sommerfeld_coefficient_mJ_per_K2_per_mol_of_atoms": 1.86, "density_g_per_cm3": 5.88, "volume_Å3_per_atom": 23.66, "magnetic_order": "none", "dimensions_of_bonding": 3, "is_polar": false, "nearest_neighbours_Å": {"Y–N": 2.4, "Y–Rh": 2.75}, "neighbours": {"Y1": "1 N at 2.40 Å, 2 Rh at 2.75 and 2.87 Å and 8 Y at 3.34 to 3.76 Å", "Y2": "1 N at 2.49 Å, 3 Rh (1 at 2.84, 1 at 3.01 and 1 at 3.34 Å) and 10 Y at 3.42 to 3.74 Å", "Y3": "1 N at 2.41 Å, 3 Rh (1 at 2.78, 1 at 3.04 and 1 at 3.23 Å) and 10 Y at 3.34 to 3.76 Å", "Rh": "8 Y at 2.75 to 3.34 Å", "N": "6 Y (2 at 2.40, 2 at 2.41 and 2 at 2.49 Å) [NY₆ octahedron]"}, "lowest_mixture_of_other_formulas": [{"formula": "Y5Rh2", "space_group": "C2/c", "share_of_atoms": 0.778, "formation_energy_eV_per_atom": -0.586, "structure_is_by_analogy": true}, {"formula": "YN", "space_group": "Fm-3m", "share_of_atoms": 0.222, "formation_energy_eV_per_atom": -1.959, "structure_is_from": "the Materials Project"}], "energy_above_that_mixture_meV_per_atom": 34}, "structure": {"cell": {"a": 6.494, "b": 6.993, "c": 11.329, "beta": 124.14}, "sites": [["Y", "4e", 0.1305, 0.042, 0.2428], ["Y", "4e", 0.2359, 0.6946, 0.0606], ["Y", "4e", 0.3638, 0.1752, 0.0569], ["Rh", "4e", 0.2852, 0.0891, 0.7542], ["N", "2a", 0, 0, 0]], "relaxed_in": "r²SCAN", "before_relaxation": {"source": "a calculated one from the Alexandria database", "space_group": "P2_1/c", "cell": {"a": 6.48, "b": 7.055, "c": 11.333, "beta": 123.77}, "sites": [["Y", "4e", 0.1277, 0.0386, 0.2428], ["Y", "4e", 0.2341, 0.6939, 0.0599], ["Y", "4e", 0.3647, 0.1744, 0.0569], ["Rh", "4e", 0.2891, 0.0936, 0.7534], ["N", "2a", 0, 0, 0]]}}, "notes_on_the_results": {"notes": ["No lower state came from starting with parallel or opposed spins. The first, coarse run had moments, which died in the relaxation."]}, "run_times": {"relaxation_and_ground_state": ["The learned potential PET-MAD, first guess at the structure, which DFT may not use (18 atoms): 13 s on 4 vCPUs (Intel Xeon).", "r²SCAN single point (18 atoms, 24 k-points, spin-polarised): 56 s on 4 vCPUs (Intel Xeon).", "r²SCAN single point, 22 runs (18 atoms): from 8 s (72 k-points, light settings) to 77 s (72 k-points, spin-polarised, light settings) on 16 vCPUs, summing to 8.8 min.", "r²SCAN relaxation (18 atoms, 96 k-points, spin-polarised, 6 steps): 58 s on 16 vCPUs (AMD EPYC).", "r²SCAN single point with band energies (18 atoms, 96 k-points, bands at 164 k-points): 25 s on 16 vCPUs (AMD EPYC).", "Together these used 2.8 vCPU-hours."]}}